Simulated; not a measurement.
{"formula": "Ba(NH3)(BH4)2", "space_group": "Pnma", "property": "phonon spectrum", "method": {"name": "harmonic phonons by finite displacements in r²SCAN", "program": "The DFT code for the forces and phonopy 4.13 for the interpolation, with our own scripts for the force constants and sums", "known_error": "In our tests of r²SCAN on insulators without moments, the highest optical frequency at Γ, without any longitudinal shift, was typically 1.3% from the measured one (91 crystals) and the entropy at 298 K 1.2% (62), with nine in ten within about 6 and 4%, but one soft polar mode was 30% too low."}, "notes": ["The force constants are from frozen waves at 8 distinct wavevectors, on a superlattice that is at least 10 Å across.", "The LO–TO splitting is from Born charges and ε∞ found by perturbation theory with r²SCAN.", "The optical frequencies at Γ are without the shift of the longitudinal modes.", "The sums over the modes are given whether or not the crystal survives to each temperature, and leave out anharmonicity and thermal expansion.", "An instability between the calculated wavevectors could be missed, as could a weak one to a uniform strain.", "The Debye temperature is that of a Debye spectrum with the same mean frequency, and can lie far from the usual one, which rests on the sound waves.", "The dispersion's lines are in the reciprocal axes of the conventional cell, and run from Γ up to the wave that doubles the primitive cell. A point with * is interpolated, which is least sure for the lowest branches, and can make a real mode imaginary. At ζ = 0 the longitudinal modes have their shift for that direction. Only the lowest and the highest modes are listed, and … stands for the rest.", "Wavevectors q are in the reciprocal axes of the conventional cell.", "The remaining notes are on the crystal's structure and ground state.", "The gap in r²SCAN is typically 20 to 30% too narrow, by our tests."], "caution": "The crystal's structure or ground state is in some doubt; see the notes after the results.", "structure": {"cell": {"a": 12.733, "b": 5.007, "c": 9.178}, "sites": [["Ba", "4c", 0.1598, 0.25, 0.073], ["B", "4c", 0.228, 0.25, 0.3921], ["B", "4c", 0.4737, 0.25, 0.6603], ["N", "4c", 0.3813, 0.25, 0.0568], ["H", "4c", 0.1334, 0.25, 0.3718], ["H", "4c", 0.244, 0.25, 0.5233], ["H", "4c", 0.3921, 0.25, 0.7296], ["H", "4c", 0.4032, 0.25, 0.9504], ["H", "4c", 0.4503, 0.25, 0.5306], ["H", "8d", 0.0248, 0.0498, 0.8136], ["H", "8d", 0.0852, 0.5877, 0.6039], ["H", "8d", 0.2328, 0.5518, 0.835]], "relaxed_in": "r²SCAN", "starting_structure": "a measured one from the Crystallography Open Database"}, "values": {"has_imaginary_modes": false, "highest_frequency_cm-1": 3575, "optical_frequencies_at_gamma_cm-1": [38, 44, 47, 49, 54, 73, 75, 80, 81, 92, 94, 96, 97, 109, 113, 115, 116, 117, 124, 130, 134, 140, 150, 169, 169, 180, 180, 181, 188, 188, 197, 202, 203, 204, 208, 210, 213, 214, 220, 224, 225, 227, 232, 234, 244, 247, 248, 248, 252, 252, 255, 283, 283, 304, 306, 306, 308, 324, 327, 370, 371, 376, 376, 378, 380, 419, 421, 423, 423, 423, 424, 426, 426, 452, 470, 474, 487, 488, 488, 488, 488, 1074, 1074, 1074, 1075, 1108, 1109, 1109, 1110, 1115, 1116, 1116, 1116, 1125, 1126, 1126, 1126, 1128, 1128, 1132, 1132, 1145, 1162, 1167, 1167, 1172, 1175, 1181, 1183, 1234, 1235, 1235, 1235, 1253, 1254, 1266, 1267, 1272, 1273, 1273, 1273, 1274, 1274, 1278, 1279, 1626, 1626, 1642, 1642, 1642, 1642, 1651, 1653, 2333, 2334, 2335, 2336, 2347, 2348, 2348, 2348, 2348, 2349, 2349, 2350, 2387, 2389, 2390, 2392, 2396, 2397, 2399, 2404, 2409, 2410, 2410, 2418, 2430, 2431, 2431, 2431, 2438, 2441, 2442, 2448, 3446, 3446, 3448, 3449, 3561, 3561, 3564, 3564, 3573, 3573, 3573, 3573], "highest_longitudinal_frequency_at_gamma_cm-1": 3574, "frequencies_at_zone_boundary_cm-1": {"q = (1/2, 0, 0)": [25, 25, 26, 26, 40, 40, 53, 53, 73, 73, 80, 80, 93, 93, 96, 96, 113, 113, 114, 114, 115, 115, 134, 134, 160, 160, 169, 169, 180, 180, 187, 187, 198, 198, 203, 203, 206, 206, 214, 214, 218, 218, 228, 228, 231, 231, 245, 245, 247, 247, 251, 251, 252, 252, 284, 284, 305, 305, 307, 307, 326, 326, 371, 371, 376, 376, 380, 380, 420, 420, 423, 423, 425, 425, 425, 425, 459, 459, 484, 484, 487, 487, 488, 488, 1074, 1074, 1076, 1076, 1108, 1108, 1109, 1109, 1116, 1116, 1116, 1116, 1125, 1125, 1126, 1126, 1128, 1128, 1132, 1132, 1160, 1160, 1167, 1167, 1174, 1174, 1183, 1183, 1235, 1235, 1235, 1235, 1254, 1254, 1266, 1266, 1272, 1272, 1273, 1273, 1274, 1274, 1278, 1278, 1626, 1626, 1642, 1642, 1642, 1642, 1652, 1652, 2333, 2333, 2336, 2336, 2348, 2348, 2348, 2348, 2348, 2348, 2350, 2350, 2388, 2388, 2392, 2392, 2397, 2397, 2400, 2400, 2410, 2410, 2418, 2418, 2430, 2430, 2431, 2431, 2440, 2440, 2448, 2448, 3446, 3446, 3448, 3448, 3561, 3561, 3564, 3564, 3573, 3573, 3573, 3573], "q = (0, 0, 1/2)": [33, 33, 34, 34, 50, 50, 56, 56, 64, 64, 77, 77, 94, 94, 96, 96, 113, 113, 114, 114, 119, 119, 132, 132, 160, 160, 167, 167, 168, 168, 179, 179, 195, 195, 202, 202, 205, 205, 214, 214, 214, 214, 224, 224, 238, 238, 241, 241, 250, 250, 251, 251, 274, 274, 284, 284, 305, 305, 307, 307, 326, 326, 370, 370, 376, 376, 380, 380, 420, 420, 424, 424, 424, 424, 425, 425, 463, 463, 488, 488, 488, 488, 490, 490, 1074, 1074, 1075, 1075, 1108, 1108, 1110, 1110, 1115, 1115, 1116, 1116, 1125, 1125, 1126, 1126, 1127, 1127, 1133, 1133, 1150, 1150, 1167, 1167, 1180, 1180, 1182, 1182, 1235, 1235, 1235, 1235, 1254, 1254, 1266, 1266, 1272, 1272, 1273, 1273, 1273, 1273, 1279, 1279, 1626, 1626, 1642, 1642, 1644, 1644, 1652, 1652, 2334, 2334, 2335, 2335, 2348, 2348, 2348, 2348, 2349, 2349, 2350, 2350, 2389, 2389, 2394, 2394, 2395, 2395, 2407, 2407, 2410, 2410, 2414, 2414, 2431, 2431, 2431, 2431, 2440, 2440, 2445, 2445, 3446, 3446, 3448, 3448, 3561, 3561, 3566, 3566, 3573, 3573, 3573, 3573], "q = (1/2, 0, 1/2)": [34, 34, 35, 35, 49, 49, 59, 59, 65, 65, 73, 73, 94, 94, 97, 97, 113, 113, 113, 113, 117, 117, 132, 132, 155, 155, 168, 168, 172, 172, 183, 183, 192, 192, 201, 201, 207, 207, 213, 213, 215, 215, 224, 224, 240, 240, 240, 240, 250, 250, 251, 251, 277, 277, 278, 278, 305, 305, 307, 307, 326, 326, 369, 369, 376, 376, 380, 380, 420, 420, 424, 424, 424, 424, 425, 425, 464, 464, 487, 487, 488, 488, 488, 488, 1074, 1074, 1075, 1075, 1109, 1109, 1110, 1110, 1116, 1116, 1116, 1116, 1125, 1125, 1126, 1126, 1127, 1127, 1134, 1134, 1150, 1150, 1167, 1167, 1181, 1181, 1181, 1181, 1235, 1235, 1235, 1235, 1254, 1254, 1266, 1266, 1272, 1272, 1273, 1273, 1273, 1273, 1279, 1279, 1626, 1626, 1642, 1642, 1644, 1644, 1651, 1651, 2334, 2334, 2335, 2335, 2348, 2348, 2348, 2348, 2349, 2349, 2350, 2350, 2389, 2389, 2394, 2394, 2395, 2395, 2402, 2402, 2412, 2412, 2415, 2415, 2430, 2430, 2431, 2431, 2442, 2442, 2443, 2443, 3446, 3446, 3448, 3448, 3561, 3561, 3566, 3566, 3573, 3573, 3573, 3573], "q = (0, 1/2, 1/2)": [48, 48, 50, 50, 60, 60, 65, 65, 91, 91, 94, 94, 107, 107, 108, 108, 120, 120, 123, 123, 135, 135, 135, 135, 160, 160, 163, 163, 173, 173, 176, 176, 193, 193, 193, 193, 211, 211, 213, 213, 224, 224, 224, 224, 228, 228, 235, 235, 240, 240, 244, 244, 270, 270, 273, 273, 304, 304, 306, 306, 344, 344, 345, 345, 379, 379, 380, 380, 422, 422, 423, 423, 445, 445, 451, 451, 463, 463, 471, 471, 484, 484, 484, 484, 1072, 1072, 1072, 1072, 1106, 1106, 1107, 1107, 1120, 1120, 1122, 1122, 1128, 1128, 1128, 1128, 1131, 1131, 1132, 1132, 1151, 1151, 1152, 1152, 1175, 1175, 1175, 1175, 1234, 1234, 1235, 1235, 1260, 1260, 1260, 1260, 1271, 1271, 1272, 1272, 1276, 1276, 1277, 1277, 1634, 1634, 1636, 1636, 1643, 1643, 1643, 1643, 2334, 2334, 2334, 2334, 2348, 2348, 2348, 2348, 2357, 2357, 2360, 2360, 2390, 2390, 2391, 2391, 2394, 2394, 2395, 2395, 2406, 2406, 2408, 2408, 2437, 2437, 2438, 2438, 2441, 2441, 2442, 2442, 3447, 3447, 3447, 3447, 3562, 3562, 3562, 3562, 3575, 3575, 3575, 3575], "q = (1/2, 1/2, 1/2)": [50, 50, 50, 50, 61, 61, 61, 61, 93, 93, 93, 93, 107, 107, 107, 107, 122, 122, 122, 122, 135, 135, 135, 135, 160, 160, 160, 160, 176, 176, 176, 176, 194, 194, 194, 194, 210, 210, 210, 210, 224, 224, 224, 224, 229, 229, 229, 229, 244, 244, 244, 244, 271, 271, 271, 271, 305, 305, 305, 305, 345, 345, 345, 345, 379, 379, 379, 379, 423, 423, 423, 423, 447, 447, 447, 447, 468, 468, 468, 468, 484, 484, 484, 484, 1072, 1072, 1072, 1072, 1106, 1106, 1106, 1106, 1121, 1121, 1121, 1121, 1128, 1128, 1128, 1128, 1131, 1131, 1131, 1131, 1152, 1152, 1152, 1152, 1175, 1175, 1175, 1175, 1234, 1234, 1234, 1234, 1260, 1260, 1260, 1260, 1272, 1272, 1272, 1272, 1276, 1276, 1276, 1276, 1635, 1635, 1635, 1635, 1643, 1643, 1643, 1643, 2334, 2334, 2334, 2334, 2348, 2348, 2348, 2348, 2358, 2358, 2358, 2358, 2390, 2390, 2390, 2390, 2394, 2394, 2394, 2394, 2407, 2407, 2407, 2407, 2438, 2438, 2438, 2438, 2441, 2441, 2441, 2441, 3447, 3447, 3447, 3447, 3562, 3562, 3562, 3562, 3575, 3575, 3575, 3575], "q = (0, 1/2, 0)": [55, 55, 56, 56, 60, 60, 66, 66, 90, 90, 92, 92, 106, 106, 107, 107, 118, 118, 120, 120, 134, 134, 135, 135, 157, 157, 159, 159, 175, 175, 175, 175, 196, 196, 197, 197, 214, 214, 218, 218, 221, 221, 225, 225, 226, 226, 234, 234, 239, 239, 246, 246, 269, 269, 273, 273, 304, 304, 306, 306, 345, 345, 345, 345, 378, 378, 380, 380, 421, 421, 423, 423, 447, 447, 451, 451, 464, 464, 469, 469, 484, 484, 484, 484, 1072, 1072, 1072, 1072, 1106, 1106, 1107, 1107, 1120, 1120, 1122, 1122, 1128, 1128, 1128, 1128, 1131, 1131, 1132, 1132, 1151, 1151, 1152, 1152, 1175, 1175, 1175, 1175, 1234, 1234, 1234, 1234, 1260, 1260, 1260, 1260, 1272, 1272, 1272, 1272, 1276, 1276, 1277, 1277, 1634, 1634, 1635, 1635, 1643, 1643, 1643, 1643, 2334, 2334, 2334, 2334, 2348, 2348, 2348, 2348, 2357, 2357, 2361, 2361, 2390, 2390, 2390, 2390, 2394, 2394, 2394, 2394, 2406, 2406, 2407, 2407, 2437, 2437, 2439, 2439, 2441, 2441, 2441, 2441, 3447, 3447, 3447, 3447, 3562, 3562, 3562, 3562, 3575, 3575, 3575, 3575], "q = (1/2, 1/2, 0)": [56, 56, 56, 56, 62, 62, 62, 62, 92, 92, 92, 92, 107, 107, 107, 107, 118, 118, 118, 118, 134, 134, 134, 134, 159, 159, 159, 159, 174, 174, 174, 174, 197, 197, 197, 197, 216, 216, 216, 216, 222, 222, 222, 222, 229, 229, 229, 229, 244, 244, 244, 244, 271, 271, 271, 271, 305, 305, 305, 305, 345, 345, 345, 345, 379, 379, 379, 379, 422, 422, 422, 422, 449, 449, 449, 449, 467, 467, 467, 467, 484, 484, 484, 484, 1072, 1072, 1072, 1072, 1106, 1106, 1106, 1106, 1121, 1121, 1121, 1121, 1128, 1128, 1128, 1128, 1131, 1131, 1131, 1131, 1152, 1152, 1152, 1152, 1175, 1175, 1175, 1175, 1234, 1234, 1234, 1234, 1260, 1260, 1260, 1260, 1272, 1272, 1272, 1272, 1277, 1277, 1277, 1277, 1635, 1635, 1635, 1635, 1643, 1643, 1643, 1643, 2334, 2334, 2334, 2334, 2348, 2348, 2348, 2348, 2359, 2359, 2359, 2359, 2390, 2390, 2390, 2390, 2394, 2394, 2394, 2394, 2407, 2407, 2407, 2407, 2438, 2438, 2438, 2438, 2441, 2441, 2441, 2441, 3447, 3447, 3447, 3447, 3562, 3562, 3562, 3562, 3575, 3575, 3575, 3575]}, "dispersion_cm-1": {"(ζ, 0, 0)": {"ζ = 0": [0, 0, 0, 38, 44, 47, 49, 54, 73, 75, 80, 81, 92, 94, 96, 97, 109, "…", 3564, 3573, 3573, 3573, 3573], "ζ = 1/4*": [13, 14, 21, 34, 37, 48, 50, 54, 73, 74, 79, 81, 92, 94, 96, "…", 3564, 3564, 3573, 3573, 3573, 3573], "ζ = 1/2": [25, 25, 26, 26, 40, 40, 53, 53, 73, 73, 80, 80, 93, 93, 97, 97, 113, 113, 114, 114, 115, 115, 134, 134, 160, 160, 169, 169, 180, 180, "…", 3448, 3448, 3561, 3561, 3564, 3564, 3573, 3573, 3573, 3573]}, "(0, ζ, 0)": {"ζ = 0": [0, 0, 0, 38, 44, 47, 49, 54, 73, 75, 80, 81, 92, 94, 96, 99, 109, "…", 3564, 3573, 3573, 3573, 3574], "ζ = 1/4*": [33, 37, 44, 49, 56, 62, 66, 70, 73, 74, 79, 86, 100, 103, 106, "…", 3563, 3563, 3574, 3574, 3574, 3574], "ζ = 1/2": [55, 55, 56, 56, 60, 60, 66, 66, 90, 90, 92, 92, 106, 106, 107, 107, 118, 118, 120, 120, 134, 134, 135, 135, 157, 157, 159, 159, 175, 175, "…", 3447, 3447, 3562, 3562, 3562, 3562, 3575, 3575, 3575, 3575]}, "(0, 0, ζ)": {"ζ = 0": [0, 0, 0, 38, 44, 47, 50, 54, 73, 75, 80, 81, 92, 94, 96, 97, 109, "…", 3567, 3573, 3573, 3573, 3573], "ζ = 1/4*": [18, 18, 34, 42, 43, 46, 49, 53, 63, 77, 77, 81, 92, 95, 96, "…", 3561, 3565, 3566, 3573, 3573, 3573, 3573], "ζ = 1/2": [33, 33, 34, 34, 50, 50, 56, 56, 64, 64, 77, 77, 94, 94, 96, 96, 113, 113, 114, 114, 119, 119, 132, 132, 160, 160, 167, 167, 168, 168, "…", 3448, 3448, 3561, 3561, 3566, 3566, 3573, 3573, 3573, 3573]}}, "density_of_states": {"bin_width_cm-1": 200, "percent_of_modes": [20, 18, 9, 0, 0, 16, 9, 0, 4, 0, 0, 11, 7, 0, 0, 0, 0, 7]}, "mean_frequency_cm-1": 1133, "mean_frequency_by_element_cm-1": {"Ba": 79, "B": 563, "N": 488, "H": 1392}, "debye_temperature_of_the_mean_frequency_K": 2174, "widest_gap_cm-1": 997, "branch_groups": [{"branches": 56, "range_cm-1": [0, 285], "kinetic_energy_percent": {"H": 32, "B": 30, "Ba": 21, "N": 17}}, {"branches": 4, "range_cm-1": [304, 308], "kinetic_energy_percent": {"H": 98}}, {"branches": 8, "range_cm-1": [324, 380], "kinetic_energy_percent": {"H": 89}}, {"branches": 16, "range_cm-1": [419, 491], "kinetic_energy_percent": {"H": 93}}, {"branches": 4, "range_cm-1": [1072, 1076], "kinetic_energy_percent": {"H": 84, "B": 16}}, {"branches": 16, "range_cm-1": [1106, 1134], "kinetic_energy_percent": {"H": 85, "B": 15}}, {"branches": 8, "range_cm-1": [1145, 1183], "kinetic_energy_percent": {"H": 85}}, {"branches": 4, "range_cm-1": [1234, 1236], "kinetic_energy_percent": {"H": 100}}, {"branches": 12, "range_cm-1": [1253, 1279], "kinetic_energy_percent": {"H": 100}}, {"branches": 8, "range_cm-1": [1626, 1653], "kinetic_energy_percent": {"H": 94}}, {"branches": 4, "range_cm-1": [2333, 2336], "kinetic_energy_percent": {"H": 99}}, {"branches": 8, "range_cm-1": [2347, 2363], "kinetic_energy_percent": {"H": 94}}, {"branches": 12, "range_cm-1": [2387, 2419], "kinetic_energy_percent": {"H": 92}}, {"branches": 8, "range_cm-1": [2430, 2449], "kinetic_energy_percent": {"H": 90}}, {"branches": 4, "range_cm-1": [3446, 3449], "kinetic_energy_percent": {"H": 98}}, {"branches": 4, "range_cm-1": [3561, 3567], "kinetic_energy_percent": {"H": 92}}, {"branches": 4, "range_cm-1": [3573, 3575], "kinetic_energy_percent": {"H": 92}}], "zero_point_energy_meV_per_atom": 210.8, "vibrational_free_energy_meV_per_atom": {"50 K": 211, "100 K": 209, "200 K": 202, "298 K": 191, "600 K": 135, "1000 K": 24}, "vibrational_entropy_J_per_K_mol_atoms": {"50 K": 1.4, "100 K": 4.1, "200 K": 9.1, "298 K": 13.0, "600 K": 22.1, "1000 K": 30.9}, "isochoric_heat_capacity_J_per_K_mol_atoms": {"50 K": 2.4, "100 K": 5.5, "200 K": 8.9, "298 K": 10.9, "600 K": 15.4, "1000 K": 19.1}, "isochoric_specific_heat_at_298_K_J_per_g_K": 0.887, "mean_on_site_force_constant_N_per_m": {"Ba": 73, "B": 499, "N": 801, "H": 176}, "rms_displacement_along_one_axis_at_298_K_Å": {"Ba": 0.136, "B": 0.153, "N": 0.186, "H": 0.263}, "rms_displacement_along_one_axis_at_0_K_Å": {"Ba": 0.045, "B": 0.082, "N": 0.088, "H": 0.172}, "rms_displacement_by_axis_at_298_K_Å": {"Ba": {"a": 0.142, "b": 0.128, "c": 0.138}, "B": {"a": 0.163, "b": 0.148, "c": 0.149}, "N": {"a": 0.163, "b": 0.208, "c": 0.183}, "H": {"a": 0.242, "b": 0.279, "c": 0.266}}}, "ground_state": {"method": "r²SCAN", "program": "dft", "energy_above_hull_meV_per_atom": 0, "magnetic_order": "none"}, "notes_on_the_results": {"notes": ["The zone's boundary is listed only where a wave doubles the cell. The softest mode there has 78% of its kinetic energy on Ba and 10% on B, and moves the atoms mostly along c.", "The remaining notes are on the crystal's structure and ground state.", "Its volume ends 5% smaller than in the measured structure from which it began, which is beyond the usual error.", "The crystal's relaxation began in space group P2_12_12_1 with 60 atoms in the primitive cell, and ended within 0.03 Å of the higher symmetry of space group Pnma."]}, "run_times": {"this_property": ["r²SCAN single point, 228 runs: from 9 s (60 atoms, 32 k-points) to 27 s (120 atoms, 16 k-points) on 16 vCPUs (AMD EPYC), summing to 72 min.", "r²SCAN DFPT permittivity and Born charges with their ground state (60 atoms, 16 k-points, further k-points of its own for the field's response): 22 s on 16 vCPUs (AMD EPYC).", "phonopy, phonon spectrum and thermal properties from given force constants (60 atoms): 40 s on 4 vCPUs (Intel Xeon).", "phonopy, phonon density of states from given force constants (60 atoms): 5 s on 4 vCPUs (Intel Xeon).", "phonopy, phonon dispersion from given force constants (60 atoms): 4 s on 4 vCPUs (Intel Xeon).", "Together these used 19 vCPU-hours."]}}